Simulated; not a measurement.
{"formula": "Sr2AgBiO6", "space_group": "P2_1/c", "property": "lattice thermal conductivity", "of": {"temperature_K": 600}, "method": {"name": "the phonons' Boltzmann equation with three-phonon, four-phonon and isotope scattering, and wave-like tunnelling between branches, on forces from r²SCAN", "program": "The DFT code, phono3py 4.13 and FourPhonon 1.3, with our own scripts for the force constants", "known_error": "In our test of r²SCAN near 300 K on 7 crystals with such strongly damped phonons, it was typically a factor of 1.4 from the measured value, and mostly too low."}, "notes": ["The crystal is taken as perfectly ordered, and any mixing of its elements on one kind of site, as in a solid solution, would usually lower the conductivity, and greatly if their masses differ widely.", "The conductivity is a mean over directions, for the perfect lattice as it is at 0 K, whether or not that survives to this temperature.", "The force constants were fitted to the forces in 70 randomly displaced supercells, with Born charges found by perturbation theory with r²SCAN.", "The strongest bonds set the cubic forces' share, which says little of a loosely held atom.", "The carriers' medians are weighted by the heat that each mode carries, and that of the free path needn't be the product of the other two. These medians follow whichever modes still carry the heat, so more scattering can raise them.", "Branches are counted from the lowest at each wavevector.", "The phonons' mesh has 315 wavevectors, and a listed mode's share of the heat is that of all its equivalent wavevectors together. The modes nearest Γ also stand for the longer waves that the mesh misses, so their shares, and those of the lowest frequencies, depend on the mesh.", "Tunnelling between branches is in the conductivity, and is left out of the shares of the heat and of the medians.", "Wavevectors q are in the reciprocal axes of the conventional cell.", "The vibrations are calculated without spin–orbit coupling, which can shift them with such heavy atoms.", "The remaining notes are on the crystal's structure and ground state.", "In our tests on oxides and fluorides of Cu or Ag that is beyond divalent, the gap in r²SCAN was typically 45 to 65% narrower than HSE06's, which may itself be too wide."], "caution": "Some of these results are doubtful; see the notes after them.", "values": {"conductivity_W_per_m_K": 2.4, "conductivity_by_axis_W_per_m_K": {"a": 2.7, "b": 2.5, "c": 2.0}, "principal_conductivities_W_per_m_K": [1.9, 2.5, 2.7], "isotopically_pure_conductivity_W_per_m_K": 2.4, "conductivity_in_100_nm_grains_W_per_m_K": 2.0, "conductivity_by_axis_within_one_100_nm_grain_W_per_m_K": {"a": 2.2, "b": 2.1, "c": 1.6}, "frequency_below_which_heat_is_carried_in_100_nm_grains_cm-1": {"50%": 52, "90%": 165}, "percent_of_heat_by_the_lowest_three_branches_in_100_nm_grains": 62, "lattice_thermal_diffusivity_mm2_per_s": 0.91, "isochoric_heat_capacity_MJ_per_m3_K": 2.62, "heat_carriers": {"median_free_path_nm": 16, "median_speed_km_per_s": 2.3, "median_lifetime_ps": 5.9, "percent_of_heat_capacity_that_carries_half_the_heat": 0.78}, "frequency_below_which_heat_is_carried_cm-1": {"50%": 43, "90%": 136}, "percent_of_heat_by_frequency_cm-1": {"0 to 50": 56, "50 to 100": 28, "100 to 150": 7, "150 to 200": 2, "200 to 250": 1, "250 to 300": 1, "over 300": 5}, "percent_of_heat_by_branch": {"1": 29, "2": 22, "3": 18, "4": 6, "5": 4, "6": 3, "7 to 60": 18}, "modes_that_carry_the_most_heat": [{"branch": 1, "at": "q = (0, 0, 1/5)", "equivalent_wavevectors": 2, "frequency_cm-1": 17, "speed_km_per_s": 4.2, "lifetime_ps": 24, "percent_of_heat": 2.9}, {"branch": 3, "at": "q = (0, 1/7, 0)", "equivalent_wavevectors": 2, "frequency_cm-1": 43, "speed_km_per_s": 4.8, "lifetime_ps": 12, "percent_of_heat": 2.9}, {"branch": 2, "at": "q = (1/9, 0, −1/5)", "equivalent_wavevectors": 2, "frequency_cm-1": 21, "speed_km_per_s": 3.0, "lifetime_ps": 34, "percent_of_heat": 2.4}, {"branch": 3, "at": "q = (1/9, 0, −1/5)", "equivalent_wavevectors": 2, "frequency_cm-1": 31, "speed_km_per_s": 4.0, "lifetime_ps": 18, "percent_of_heat": 2.4}, {"branch": 3, "at": "q = (0, 0, 1/5)", "equivalent_wavevectors": 2, "frequency_cm-1": 24, "speed_km_per_s": 3.8, "lifetime_ps": 22, "percent_of_heat": 2.2}, {"branch": 1, "at": "q = (1/9, 1/7, −1/5)", "equivalent_wavevectors": 4, "frequency_cm-1": 25, "speed_km_per_s": 2.2, "lifetime_ps": 25, "percent_of_heat": 1.9}, {"branch": 2, "at": "q = (0, 1/7, 0)", "equivalent_wavevectors": 2, "frequency_cm-1": 28, "speed_km_per_s": 3.2, "lifetime_ps": 18, "percent_of_heat": 1.9}, {"branch": 2, "at": "q = (0, 1/7, 1/5)", "equivalent_wavevectors": 4, "frequency_cm-1": 30, "speed_km_per_s": 2.7, "lifetime_ps": 16, "percent_of_heat": 1.8}], "heat_capacity_weighted_anharmonic_linewidth_percent_of_frequency": 5.6, "cubic_forces_at_classical_thermal_displacements_percent_of_harmonic": 26, "four_phonon_percent_of_heat_carrying_phonons_scattering": 12, "tunnelling_percent_of_conductivity": 21}, "structure": {"cell": {"a": 5.346, "b": 5.633, "c": 11.174, "beta": 117.14}, "sites": [["Ag", "2a", 0, 0, 0], ["Sr", "4e", 0.2864, 0.0354, 0.7541], ["Bi", "2d", 0.5, 0, 0.5], ["O", "4e", 0.2113, 0.0169, 0.3025], ["O", "4e", 0.2755, 0.7334, 0.0696], ["O", "4e", 0.3344, 0.2161, 0.0719]], "relaxed_in": "r²SCAN", "starting_structure": "a calculated one from the Alexandria database"}, "ground_state": {"method": "r²SCAN", "program": "dft", "energy_above_hull_meV_per_atom": 46, "magnetic_order": "none"}, "notes_on_the_results": {"notes": ["The direction of the lowest principal value lies 4° from the normal to a and b.", "The conductivity would be 11% higher without four-phonon scattering, and 1% lower in the relaxation-time approximation.", "Our own correction for the longest sound waves, which phono3py's mesh samples poorly, gives 12% of the conductivity.", "The grains' walls are taken to scatter every phonon. The conductivity in grains includes 0.49 W/(m K) of tunnelling, which was calculated again with the walls' scattering added to the modes' widths. The values by axis within one grain include tunnelling.", "Tunnelling isn't calculated again for the mean values without four-phonon scattering and with one isotope of each element, but is held at 0.49 W/(m K).", "By the fitted force constants, the lowest optical mode at Γ is 62 cm⁻¹, moving the atoms mostly along a, with 47% of its kinetic energy on Bi, 21% on Ag, 19% on Sr and 14% on O; and the lowest mode of the waves that double the cell, at q = (1/2, 0, 0), is 35 cm⁻¹, moving the atoms mostly along c, with 46% of its kinetic energy on Bi, 34% on Sr and 19% on O. Under 40 cm⁻¹ the fit can be off by tens of cm⁻¹, and can hide a weak instability. A mode can be low because its atoms are heavy, so these shares needn't show which atom is held most loosely.", "At 600 K its phonons are strongly damped. Heat then also shifts their frequencies, which is left out, and can change the value by a third or more.", "A separate calculation of its harmonic spectrum, by frozen waves, found no imaginary mode at its own wavevectors."]}, "run_times": {"this_property": ["Drawing of randomly displaced supercells: 2 s on 4 vCPUs (AMD EPYC).", "r²SCAN single point, 74 runs: from 12 s (60 atoms, 12 k-points) to 95 s (100 atoms, 12 k-points) on 16 vCPUs, summing to 46 min.", "r²SCAN DFPT permittivity and Born charges with their ground state (20 atoms, 48 k-points, further k-points of its own for the field's response): 45 s on 16 vCPUs (Intel Xeon).", "phono3py and FourPhonon, phonon Boltzmann transport with three-phonon scattering and randomly sampled four-phonon processes, after a fit of force constants to given forces (20 atoms, 315 three-phonon q-points): 6.1 min on 16 vCPUs (AMD EPYC).", "Together these used 14 vCPU-hours."]}}